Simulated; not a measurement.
{"formula": "Na3MnNp2Se6", "space_group": "C2/m", "property": "orbital make-up of the electronic states", "method": {"name": "r²SCAN+rVV10, with Löwdin's projections of the states", "program": "our DFT code", "known_error": "In our tests on 61 crystals, our DFT code and VASP agreed within 0.05 eV on a centre and 1 point on a share nine times in ten, but another choice of orbitals often changes a share by 10 to 60% of itself, and typically moves a centre by 0.1 eV, or by 0.3 for an early metal's d and 0.7 for a metal's p."}, "notes": ["Our DFT code projects the states on free atoms' orbitals, made orthogonal by Löwdin's method, and our own script averages over energy, so counts and shares are approximate.", "A shell's centre is the mean energy of the middle 80% of its filled states, over all its element's atoms, and its marks are the means around their 10% and 90% points. Its count includes its share of the bonds, so a formally empty shell has one too.", "Energies are from the valence-band top, and states are counted down to −12 eV, or −17 for Np 6d and Se 4p. A shell may have gaps between its marks, so its centre is a mean and needn't be a level. Weight in a distant band can pull a mark far out, and the centre too.", "In reality the 5f states of Np are much changed by spin–orbit coupling and by correlation, which are left out, so their figures are only a rough guide.", "The shares of the highest filled and the lowest empty state are means over any states that are degenerate with them. Those within 0.3 eV can differ, since a flatter band nearby can outweigh that state.", "The rest of the states lies in shells that aren't named, such as most elements' outer s, or in no orbital, as between the atoms. Most metals' empty p shells aren't projected on, so their neighbours' counts and shares take in part of that weight.", "The d shell of Np is wide enough to take in part of the neighbours' states, so its weight in the filled states can be too high.", "These states are calculated without spin–orbit coupling, which would split Se 4p.", "The remaining notes are on the crystal's structure and ground state.", "A partly filled 5f shell has several states in r²SCAN, and a calculation can end in one that is up to 0.1 eV per atom above the lowest, with another gap and another ranking of the magnetic orders.", "The ground state's moments on neptunium are the spins alone, without the orbital moments that spin–orbit coupling brings. The real moments on neptunium, and their order, may be quite different, or they may vanish.", "r²SCAN puts the filled 5f levels of neptunium too high and the empty ones too low, so the real gap may be much wider than r²SCAN's.", "r²SCAN+rVV10 can choose the wrong magnetic order, or give one to a crystal that really has none."], "caution": "The crystal's structure or ground state is in some doubt; see the notes after the results.", "values": {"filled_shells": {"Mn 3d": {"electrons_per_atom": 5.3, "centre_eV": -3.38, "lower_mark_eV": -4.1, "upper_mark_eV": -1.6}, "Np 6d": {"electrons_per_atom": 2.2, "centre_eV": null, "lower_mark_eV": null, "upper_mark_eV": -1.9}, "Np 5f": {"electrons_per_atom": 4.1, "centre_eV": -0.93, "lower_mark_eV": -2.2, "upper_mark_eV": -0.2}, "Se 4p": {"electrons_per_atom": 4.8, "centre_eV": -2.66, "lower_mark_eV": -4.1, "upper_mark_eV": -1.5}}, "shares_within_0.3_eV_of_the_valence_band_top_percent": {"Np 5f": 78, "Se 4p": 16, "Np 6d": 3, "Mn 3d": 1, "the rest": 2}, "shares_within_0.3_eV_of_the_conduction_band_bottom_percent": {"Np 5f": 79, "Se 4p": 14, "Np 6d": 4, "the rest": 3}, "shares_of_the_highest_filled_state_percent": {"Np 5f": 70, "Se 4p": 26, "Np 6d": 2, "Mn 3d": 1, "the rest": 2}, "shares_of_the_lowest_empty_state_percent": {"Np 5f": 81, "Se 4p": 9, "Np 6d": 6, "Mn 3d": 1, "the rest": 4}, "other_spins_edge_below_the_valence_band_top_eV": 1.28, "other_spins_edge_above_the_conduction_band_bottom_eV": 0.81, "top_and_bottom_have_opposite_spins": false}, "structure": {"cell": {"a": 7.095, "b": 12.293, "c": 7.24, "beta": 109.08}, "sites": [["Na", "2a", 0, 0, 0], ["Na", "4g", 0, 0.3327, 0], ["Mn", "2d", 0, 0.5, 0.5], ["Np", "4h", 0, 0.1666, 0.5], ["Se", "4i", 0.2532, 0, 0.7297], ["Se", "8j", 0.2387, 0.3381, 0.7303]], "relaxed_in": "r²SCAN+rVV10", "starting_structure": "a calculated one from the Alexandria database"}, "ground_state": {"method": "r²SCAN+rVV10", "program": "our DFT code", "energy_above_hull_meV_per_atom": 9, "magnetic_order": "ferromagnetic", "kind_of_order_is_decided_in_this_method": false}, "notes_on_the_results": {"notes": ["Part of Np 6d lies far down, among the s bands, which pull its lower mark down to −12.7 eV, and can pull its centre too, which comes out at −4.33 eV, so neither is given as a value.", "The remaining notes are on the crystal's structure and ground state.", "The magnetic order is undecided, since the lowest states are too close to rank with confidence.", "The gap depends on the order: in r²SCAN+rVV10 and on the same k-points, another state, with a net moment of 2.0 μB per formula unit, has a gap that is 0.07 eV narrower.", "A distortion to a lower symmetry shifts atoms by up to 0.04 Å, which is averaged out in the structure that is given."]}, "run_times": {"this_property": ["Our DFT code, r²SCAN+rVV10 single point with density of states (12 atoms, 5×5×5 k-mesh, 800-point k-mesh for the density of states, spin-polarised): 6.3 min on 16 vCPUs (Intel Xeon)."]}}